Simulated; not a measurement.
{"formula": "BaAgScS3", "space_group": "P2_1/m", "property": "Bader charges", "method": {"name": "r²SCAN, with Bader's analysis of the density", "program": "our DFT code", "known_error": "In our tests on over 100 crystals, our DFT code's and VASP's mean charges of an element differed by 0.01 e in the median, and by about 0.3 e at most, in perchlorates, where our DFT code's match a calculation with all the electrons."}, "notes": ["Sites are numbered by element in the order of the structure's list, and are given only where an element's atoms differ by 0.05 e or more.", "A Bader charge is not an oxidation state: in a salt it's usually smaller, and in an alloy it also counts how the atoms share the space.", "Our own script averages the atoms' charges, and gives any maximum of the density on a bond between two like atoms of a non-metal or metalloid to those atoms.", "The remaining notes are on the crystal's structure and ground state.", "r²SCAN puts Cu's and Ag's filled d levels too high, so such a compound's gap is typically 0.6 to 1.1 eV too narrow, and can close."], "values": {"mean_charges_e": {"Ag": 0.25, "Ba": 1.49, "Sc": 1.88, "S": -1.21}, "charges_of_unlike_sites_e": {"S1": -1.24, "S2": -1.32, "S3": -1.06}, "mean_basin_volumes_Å3": {"Ag": 18.1, "Ba": 26.2, "Sc": 10.4, "S": 28.4}}, "structure": {"cell": {"a": 8.046, "b": 4.003, "c": 9.129, "beta": 107.89}, "sites": [["Ag", "2e", 0.0951, 0.25, 0.0954], ["Ba", "2e", 0.2246, 0.25, 0.756], ["Sc", "2e", 0.6778, 0.25, 0.6514], ["S", "2e", 0.111, 0.25, 0.3723], ["S", "2e", 0.542, 0.25, 0.3586], ["S", "2e", 0.731, 0.25, 0.9525]], "relaxed_in": "r²SCAN", "starting_structure": "a calculated one from the Open Quantum Materials Database"}, "ground_state": {"method": "r²SCAN", "program": "our DFT code", "energy_above_hull_meV_per_atom": 25, "magnetic_order": "none"}, "run_times": {"this_property": ["Our DFT code, r²SCAN single point with Bader charges (12 atoms, 144 k-points): 27 s on 4 vCPUs (AMD EPYC)."]}}